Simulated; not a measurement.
{"formula": "CsYZnSe3", "space_group": "Cmcm", "property": "effective masses", "method": {"name": "r²SCAN+rVV10 without spin–orbit coupling or phonons, as the bare bands' conductivity masses, averaged over each edge's carriers at 300 K", "program": "The DFT code and BoltzTraP2 26.3.1", "known_error": "In our tests against HSE06 with spin–orbit coupling, r²SCAN's mean masses were 8% off for the electrons of 12 semiconductors and 13% off for the holes of nine, which were mostly too light."}, "notes": ["A carrier's mass is the harmonic mean over directions.", "The distance to the next band is the least at one k-point, among the states within 0.1 eV of the edge.", "Coordinates of k are in the reciprocal axes of the conventional cell.", "The remaining notes are on the crystal's structure and ground state.", "The gap in r²SCAN+rVV10 is typically 20 to 30% too narrow, by our tests."], "values": {"electron_mass_mₑ": 0.63, "electron_masses_by_direction_mₑ": {"along a": 0.28, "along c": 1.3, "along b": 2.4}, "electron_density_of_states_mass_mₑ": 0.93, "effective_density_of_conduction_states_at_300_K_per_cm3": 2.2e+19, "conduction_bottom_at": "zone-boundary point k = (0, 1, 0)", "distance_to_the_next_conduction_band_eV": 0.22, "hole_mass_mₑ": 0.68, "hole_masses_by_direction_mₑ": {"along a": 0.27, "along c": 2.1, "along b": 4.3}, "hole_density_of_states_mass_mₑ": 1.2, "effective_density_of_valence_states_at_300_K_per_cm3": 3.1e+19, "valence_top_at": "Γ", "distance_to_the_next_valence_band_eV": 0.08}, "structure": {"cell": {"a": 4.129, "b": 15.784, "c": 10.908}, "sites": [["Cs", "4c", 0, 0.2589, 0.25], ["Y", "4a", 0, 0, 0], ["Zn", "4c", 0, 0.5409, 0.25], ["Se", "4c", 0, 0.946, 0.25], ["Se", "8f", 0, 0.3807, 0.5587]], "relaxed_in": "r²SCAN+rVV10", "starting_structure": "a measured one from the Crystallography Open Database"}, "ground_state": {"method": "r²SCAN+rVV10", "program": "dft", "energy_above_hull_meV_per_atom": 0, "magnetic_order": "none"}, "run_times": {"this_property": ["r²SCAN+rVV10 single point with band energies, 6 runs (12 atoms, 48 k-points): from 9 s (bands at 34 k-points) to 21 s (bands at 320 k-points) on 16 vCPUs (AMD EPYC), summing to 1.7 min.", "BoltzTraP2, band interpolation and Boltzmann transport (12 atoms, 6 bands, 649 irreducible k-points): 11 s on 4 vCPUs (AMD EPYC).", "Together these used 28 vCPU-minutes."]}}